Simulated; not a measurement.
{"formula": "Cu2ZnGeS4", "space_group": "I-42m", "property": "Raman spectrum", "method": {"name": "harmonic modes at Γ, from force constants, Born charges and Raman tensors by perturbation theory in r²SCAN, with Placzek's formula for a powder's areas at 532 nm and 300 K, off resonance", "program": "The DFT code, with our own scripts for the modes, their symmetries and their areas", "known_error": "In our tests on 40 insulators, half of 110 measured Raman lines were met within 1.4%, and nine in ten within 7%; the line of largest area was the one that is measured strongest in 8 of 10 crystals (whose spectra we took from memory), and no efficiency was set against a measured one."}, "notes": ["Strongest means of largest area. Widths aren't calculated, and a narrow line may stand taller.", "Stability away from Γ wasn't calculated.", "The remaining notes are on the crystal's structure and ground state.", "r²SCAN puts Cu's and Ag's filled d levels too high, so such a compound's gap is typically 0.6 to 1.1 eV too narrow, and can close."], "caution": "Some of these results are doubtful; see the notes after them.", "structure": {"cell": {"a": 5.28, "c": 10.626}, "sites": [["Cu", "4d", 0, 0.5, 0.25], ["Zn", "2a", 0, 0, 0], ["Ge", "2b", 0, 0, 0.5], ["S", "8i", 0.2422, 0.2422, 0.373]], "relaxed_in": "r²SCAN", "starting_structure": "a calculated one from the Materials Project"}, "values": {"lines_allowed_by_symmetry": 14, "strongest_line_cm-1": 336, "strongest_line_percent_of_area": 67, "strongest_line_efficiency_1e-9_per_cm_per_sr": 24000, "total_efficiency_1e-9_per_cm_per_sr": 36000, "lines": [{"frequency_cm-1": 83, "symmetry": "E", "area_percent_of_strongest": "<1", "kinetic_energy_and_motion": "Cu 44%, Zn 33%, S 16%"}, {"frequency_cm-1": 177, "symmetry": "E", "area_percent_of_strongest": 2, "kinetic_energy_and_motion": "Zn 36%, Ge 27%, Cu 25%"}, {"frequency_cm-1": 256, "symmetry": "E", "area_percent_of_strongest": 31, "kinetic_energy_and_motion": "S 73%, Cu 19%; stretches Cu–S"}, {"frequency_cm-1": 291, "symmetry": "E", "area_percent_of_strongest": "<1", "kinetic_energy_and_motion": "S 84%"}, {"frequency_cm-1": 324, "symmetry": "B1", "area_percent_of_strongest": 3, "kinetic_energy_and_motion": "S 90%; stretches Cu–S"}, {"frequency_cm-1": 336, "symmetry": "A1", "area_percent_of_strongest": 100, "kinetic_energy_and_motion": "S 100%; stretches Ge–S"}, {"frequency_cm-1": 356, "symmetry": "E", "area_percent_of_strongest": 7, "kinetic_energy_and_motion": "S 74%, Ge 26%; stretches Ge–S"}, {"frequency_cm-1": 373, "symmetry": "B2", "area_percent_of_strongest": 1, "kinetic_energy_and_motion": "S 73%, Ge 27%; stretches Ge–S"}], "other_lines_cm-1": [92, 112, 112, 170, 309, 309], "optical_modes_by_where_symmetry_allows_them": {"Raman": "2A1 + 2B1", "Raman and infrared": "4B2 + 6E", "neither Raman nor infrared": "A2"}, "mean_electronic_permittivity": 8.12}, "measured": ["Measured on Cu2ZnGeS4 (phase not stated): electronic permittivity 6.3 (Sellmeier extrapolation to infinite wavelength, spectroscopic ellipsometry)."], "ground_state": {"method": "r²SCAN", "program": "dft", "energy_above_hull_meV_per_atom": 0, "magnetic_order": "none"}, "notes_on_the_results": {"notes": ["Of the 14 lines, 8 are described in full. What is described has about 96% of the area, and takes in every line that has 3% of the strongest one's area or more.", "With a least direct gap of only 0.78 eV in r²SCAN, the Raman strengths are rough, and in our test a gap of 1.2 eV gave ZnO the wrong strongest line. They grow fast as a gap narrows, so any error in the gap shows in them, and a laser of 2.33 eV that is near the real gap, or above it, gives other strengths, by resonance.", "Polar modes are given at their transverse frequencies, with only the Raman area that is scattered near those. Their longitudinal and oblique waves scatter at other frequencies, up to 386 cm⁻¹, and are left out of the lines, the total and the shares."]}, "run_times": {"this_property": ["r²SCAN DFPT Γ-point phonons, permittivity and Born charges with their ground state (8 atoms, 245 k-points, 2,400-point k-mesh for the field's response in a reduced basis): 9.8 min on 16 vCPUs (AMD EPYC).", "r²SCAN DFPT Raman tensors and χ⁽²⁾ with their ground state (8 atoms, 5×5×5 k-mesh, 640-point k-mesh for the field's response in a reduced basis): 34 min on 16 vCPUs (AMD EPYC).", "Together these used 12 vCPU-hours."]}}